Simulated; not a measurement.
{"title": "The residual resistivity of amorphous Ta54C36N10", "composition, at.%": {"Ta": 54.3, "C": 35.7, "N": 10.0}, "series": ["The residual resistivity of amorphous Ta–C–N with Ta:C about 3:2", "The residual resistivity of amorphous Ta–C–N with about 10 at.% N"], "method": "The Kubo–Greenwood formula, summed by our own script on the levels and velocities of plane-wave PAW DFT in VASP 6.6.1, in r²SCAN, PBEsol and LDA, all on structures that PBEsol relaxed at 520 eV on 2×2×2 k-points. Each method has one self-consistent run on each cell, on 8 other inequivalent k-points, at 400 eV, with a Gaussian smearing of 0.1 eV and the PBE PAW datasets C, N and Ta. The runs have no spin, and no moments were tried. A periodic cell conducts perfectly by itself, so each one's conductivity, as a mean over directions, was summed with an added scattering rate η of 0.1 to 0.5 eV (a Lorentzian's half width), and fitted to 1/(ρ + aη) + cη. The result is the cells' mean ρ, and the extrapolation is our own. The atoms are at rest, so it leaves out phonons, as well as grain boundaries, surfaces, spin–orbit coupling and localisation beyond the cell.", "structures found by": "Three glasses of 140 atoms in a cube were quenched on the learned potential PET-MAD-XS, which has no spin, with every mass set to 40 u. Each random packing was held at 4200 K for 4 ps, cooled to 1260 K at a fixed volume, in 20 ps, and then further at zero pressure. The learned potential PET-MAD relaxed its atoms, and PBEsol then relaxed those and its volume. That is a far faster quench than any real one, and a deposited film may be less dense, differently ordered, partly crystalline or of several phases.", "our tests": "We haven't tested the size of the glass's cell, or the speed of its quench.", "lab check": "This method missed its lab check on glasses. r²SCAN (or PBEsol, for one with moments) was off by a factor of 1.5 on average, where our limit for passing is 1.35, against the measured resistivities of 14 amorphous alloys of transition metals with Si, Al or N. It was too low for 12 of them, and sevenfold too low for the richest in Si. It also put two of Ti with Si in the wrong order, among three pairs that differ only in composition. All were of two elements, only one had N, and none had Cu, Ru, Rh, Ir, B, C, O or two transition metals.", "doubts": ["Some of these results are doubtful; see the notes after them."], "results": {"r²SCAN": {"the residual resistivity, in µΩ·cm": 215, "the same from each cell alone, µΩ·cm": [226, 184, 234], "the same from η of 0.2 to 0.6 eV, µΩ·cm": 213, "states at the Fermi level, per eV and atom": 0.33}, "PBEsol": {"the residual resistivity, in µΩ·cm": 203, "the same from each cell alone, µΩ·cm": [213, 177, 219], "the same from η of 0.2 to 0.6 eV, µΩ·cm": 202, "states at the Fermi level, per eV and atom": 0.36}, "LDA": {"the residual resistivity, in µΩ·cm": 202, "the same from each cell alone, µΩ·cm": [212, 177, 218], "the same from η of 0.2 to 0.6 eV, µΩ·cm": 201, "states at the Fermi level, per eV and atom": 0.36}}, "the methods' range, as % of their mean": 6, "each element's rough share of the states at the Fermi level within the atoms' spheres, in r²SCAN, %": {"Ta": 89, "C": 8, "N": 3}, "the relaxed cells, in PBEsol": {"density, g/cm³": 13.9, "shortest and typical distance from an atom of the first element to the nearest of the second, Å": {"N–N": [2.52, 2.94], "N–C": [2.47, 2.78], "N–Ta": [1.96, 2.07], "C–C": [1.39, 2.83], "C–Ta": [2.0, 2.11], "Ta–Ta": [2.62, 2.85]}}, "the first cell": {"vectors, Å": [[12.009, 0.0, 0.0], [0.0, 12.009, 0.0], [0.0, 0.0, 12.009]], "atoms, Å": [["C", 0.19, 9.15, 11.87], ["C", 1.2, 1.16, 8.2], ["C", 8.75, 9.97, 10.86], ["C", 7.8, 3.18, 1.95], ["C", 9.54, 7.4, 11.85], ["C", 10.06, 1.89, 3.04], ["C", 6.14, 0.82, 2.95], ["C", 11.64, 8.15, 9.04], ["C", 1.83, 2.58, 10.82], ["C", 1.56, 9.33, 4.12], ["C", 7.23, 0.8, 0.21], ["C", 10.76, 7.42, 8.26], ["C", 1.28, 0.26, 2.59], ["C", 7.02, 10.24, 8.08], ["C", 11.77, 1.01, 0.16], ["C", 9.51, 8.52, 2.6], ["C", 2.83, 9.26, 7.05], ["C", 9.39, 11.55, 6.84], ["C", 5.35, 7.75, 7.19], ["C", 1.72, 3.23, 2.8], ["C", 7.34, 5.12, 11.58], ["C", 6.23, 6.81, 3.24], ["C", 5.51, 10.9, 11.24], ["C", 9.41, 11.43, 1.18], ["C", 5.26, 5.24, 9.13], ["C", 2.64, 0.12, 5.65], ["C", 9.41, 4.55, 5.57], ["C", 11.74, 1.29, 5.64], ["C", 4.15, 11.62, 8.48], ["C", 0.4, 3.92, 5.36], ["C", 4.02, 3.45, 3.82], ["C", 0.42, 9.16, 1.28], ["C", 11.03, 7.84, 5.43], ["C", 0.08, 10.49, 6.84], ["C", 9.55, 2.93, 11.41], ["C", 6.65, 3.74, 4.67], ["C", 5.01, 7.0, 11.62], ["C", 2.39, 6.05, 1.2], ["C", 2.71, 3.41, 9.91], ["C", 6.35, 1.9, 6.87], ["C", 7.44, 9.51, 4.21], ["C", 11.19, 4.53, 8.04], ["C", 3.13, 10.79, 0.42], ["C", 3.81, 1.79, 1.55], ["C", 9.19, 5.29, 3.07], ["C", 1.78, 6.51, 10.26], ["C", 5.75, 2.8, 10.74], ["C", 7.64, 5.89, 7.08], ["C", 11.27, 5.13, 0.42], ["C", 7.26, 7.58, 9.62], ["N", 11.97, 6.77, 2.85], ["N", 2.97, 6.36, 4.56], ["N", 8.22, 0.72, 9.65], ["N", 7.68, 3.31, 8.74], ["N", 5.37, 10.5, 5.68], ["N", 1.39, 7.11, 7.21], ["N", 3.42, 8.7, 10.47], ["N", 3.4, 8.37, 1.76], ["N", 5.91, 10.05, 1.76], ["N", 10.9, 11.01, 3.83], ["N", 3.25, 5.12, 6.83], ["N", 10.8, 11.83, 9.63], ["N", 3.78, 2.34, 7.34], ["N", 3.89, 11.31, 3.19], ["Ta", 7.48, 10.7, 0.47], ["Ta", 11.72, 5.93, 9.56], ["Ta", 7.73, 5.93, 4.79], ["Ta", 8.73, 3.3, 4.0], ["Ta", 4.94, 11.93, 1.19], ["Ta", 6.19, 0.72, 10.41], ["Ta", 6.74, 9.63, 10.0], ["Ta", 5.82, 2.85, 2.82], ["Ta", 6.96, 1.33, 4.92], ["Ta", 7.45, 5.44, 9.23], ["Ta", 9.4, 8.09, 9.91], ["Ta", 8.24, 1.39, 7.72], ["Ta", 7.7, 3.78, 6.62], ["Ta", 0.63, 4.95, 1.98], ["Ta", 3.46, 4.1, 1.83], ["Ta", 11.65, 3.19, 11.42], ["Ta", 0.03, 2.51, 3.8], ["Ta", 10.75, 3.15, 6.45], ["Ta", 7.43, 7.99, 7.52], ["Ta", 5.28, 4.9, 11.24], ["Ta", 2.01, 8.22, 8.94], ["Ta", 10.07, 9.35, 0.58], ["Ta", 3.34, 10.8, 10.33], ["Ta", 2.23, 4.42, 4.51], ["Ta", 4.7, 9.12, 0.21], ["Ta", 0.7, 11.59, 4.64], ["Ta", 9.05, 10.52, 3.16], ["Ta", 7.24, 7.24, 11.76], ["Ta", 9.48, 5.28, 11.32], ["Ta", 2.03, 7.88, 11.94], ["Ta", 5.93, 10.93, 3.69], ["Ta", 7.22, 8.44, 2.35], ["Ta", 9.82, 0.63, 4.95], ["Ta", 9.68, 0.59, 11.32], ["Ta", 1.95, 4.81, 11.46], ["Ta", 9.71, 3.5, 9.22], ["Ta", 1.04, 11.15, 0.4], ["Ta", 5.6, 3.09, 8.59], ["Ta", 3.07, 5.27, 8.91], ["Ta", 11.08, 0.35, 2.1], ["Ta", 7.35, 5.28, 1.87], ["Ta", 5.03, 7.44, 9.54], ["Ta", 2.07, 7.22, 3.04], ["Ta", 4.56, 0.47, 6.57], ["Ta", 2.46, 10.1, 2.37], ["Ta", 3.92, 2.34, 11.58], ["Ta", 11.28, 0.28, 7.55], ["Ta", 1.52, 1.97, 1.14], ["Ta", 9.04, 8.2, 4.82], ["Ta", 7.62, 10.63, 6.1], ["Ta", 4.91, 9.81, 7.56], ["Ta", 10.99, 5.47, 4.38], ["Ta", 0.98, 5.17, 6.95], ["Ta", 10.34, 9.19, 7.09], ["Ta", 10.13, 6.62, 1.74], ["Ta", 11.83, 9.97, 9.98], ["Ta", 4.78, 3.12, 5.76], ["Ta", 0.73, 3.19, 8.91], ["Ta", 3.16, 1.42, 9.0], ["Ta", 8.16, 1.06, 2.13], ["Ta", 11.57, 8.79, 3.35], ["Ta", 4.64, 6.67, 1.6], ["Ta", 4.9, 5.44, 4.11], ["Ta", 3.39, 7.28, 6.38], ["Ta", 9.8, 6.07, 7.07], ["Ta", 0.93, 8.76, 6.04], ["Ta", 7.53, 2.95, 11.9], ["Ta", 3.11, 1.33, 3.57], ["Ta", 8.97, 10.93, 8.89], ["Ta", 2.01, 11.14, 7.59], ["Ta", 5.45, 5.65, 7.01], ["Ta", 3.34, 10.2, 5.05], ["Ta", 0.6, 0.65, 10.21], ["Ta", 5.88, 8.21, 5.05], ["Ta", 10.01, 3.54, 1.63], ["Ta", 1.69, 1.96, 6.33]]}, "notes_on_the_results": {"doubts": ["Up to 7 of a cell's light atoms ended within 1.6 Å of another, and so are bonded to each other.", "A glass has some crystalline order, by its bonds' orientations or its Bragg peaks."]}, "run_times": ["melting and quenching, on the learned potential PET-MAD-XS, 3 runs (140 atoms): 1,621 to 1,696 s each on 4 vCPUs (AMD EPYC).", "relaxations with the learned potential PET-MAD, and not DFT, 3 runs (140 atoms): 31 to 55 s each on 4 vCPUs (AMD EPYC).", "PBEsol relaxation, in VASP, 5 runs (140 atoms): 187 to 1,733 s each on 32 vCPUs (AMD EPYC, Intel Xeon).", "r²SCAN single point with optical matrix elements, in VASP, 3 runs (140 atoms): 432 to 842 s each on 32 vCPUs (AMD EPYC).", "PBEsol single point with optical matrix elements, in VASP, 3 runs (140 atoms): 443 to 618 s each on 32 vCPUs (AMD EPYC).", "LDA single point with optical matrix elements, in VASP, 3 runs (140 atoms): 263 to 564 s each on 32 vCPUs (AMD EPYC, Intel Xeon)."]}